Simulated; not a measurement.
{"title": "A matched pair for the selective deposition of Mo: MoF₆, with no inhibitor, on W₂N(001) and on Si₃N₄", "precursor": "MoF₆ [molybdenum hexafluoride]", "co-reactant": "H₂ [hydrogen]", "series": ["Selective deposition: MoF₆ [molybdenum hexafluoride], with no inhibitor, on two surfaces. The first is each member in turn, and the second is amorphous Si₃N₄ with 4.3 NH₂ and 4.3 NH per nm²"], "method": "Plane-wave PAW DFT, on periodic slabs. Learned potentials quenched any glass and proposed the poses and paths, and r²SCAN+rVV10 refined the lowest, so it gives the structures, bond lengths and charges. The other functionals' energies are single points on those structures, with hybrids only where the slab has a gap. A lower pose or path may exist, and only a few sorts of first reaction were searched.", "known_errors": "Such calculations failed our test of whether they predict a measured selectivity. A kinetic rule, which we fixed beforehand, turned their energies into a call of growth on one surface, on the other, or with no selectivity. It was right for 22 of 50 published cases (44%), where always saying “no selectivity” is right for 25. Of the 25 selective cases it got 6 and had 3 backwards, and it called 9 of the other 25 selective. Where all the functionals agreed it was right for 19 of 38. On 24 further cases it got 11, as does that same guess. This tests the slabs, the energies and that rule together, and says nothing of any one energy's accuracy. The simpler comparisons of rates that are given here weren't tested themselves, and neither they nor the methods' agreement should be read as a forecast of whether or where a film grows. Each surface is one small, ideal patch, which is taken to stay as it is. A rate is that of the most reactive site that was found, however scarce, so a face with few such sites can seem as reactive as one with many. Steps, grain boundaries, dirt, later reactions, the precursor's decomposition in the gas and the growth of nuclei are left out, so a ratio of first steps' rates isn't a film's selectivity. This method's transition states missed our check against measurements: r²SCAN+rVV10 put 18 of 19, mostly of small molecules on silicon and metals, lower against the gas than experiments do, and was off by 0.38 eV on average (76% of their mean size, or 3.7 decades in a rate at 250 °C), and rev-vdW-DF2 by 0.30 eV (59%). A second check judged r²SCAN+rVV10's mean errors by pass marks that we fixed beforehand. Its measurements are mostly of small molecules, and its desorptions mostly of weakly bound ones, near 200 K. The 55 free-energy barriers to desorption from metals were 22% off, mostly too high, which passes, but is no better than guessing one value for all (rev-vdW-DF2 was 30% off, mostly too low, and misses). Without Au and Ag r²SCAN+rVV10's error is 32%, which would miss. The 31 on bare oxides and graphite were 18% off, which passes (rev-vdW-DF2 was 29% off, and misses). The 20 prefactors of desorption were 1.5 decades off, mostly too high, which only just passes, but is no better than guessing one value for all. The 16 free-energy barriers to a first reaction on metals were 26% off, mostly too low, which misses (rev-vdW-DF2 was 26% off, mostly too low, and misses). The 14 free-energy barriers to a layer's decomposition on metals were 51% off, mostly too high, which misses, and is no better than guessing one value for all (rev-vdW-DF2 was 50% off, and misses). The worst was four times too high, in a perfect layer that left its fragments no free site, and 3 more layers gave no value. The 10 chances that a precursor reacts at a collision were 4.2 decades off, too high in 8, which misses, and is no better than guessing one value for all (rev-vdW-DF2 was 4.0 decades off, too high in 8, and misses). About half of those references are our estimates from the dose that saturates a face, whereas the calculation is for its best site. The 12 chances that H₂ or CH₄ reacts at a collision with a metal were 1.6 decades off, too high in 12, which passes (rev-vdW-DF2 was 1.0 decades off, too high in 10, and passes). The 43 full layers' densities were 27% off, which misses. On metals the outcome was right for 42 of 43 molecules that react on heating, and 18 of 27 that leave whole, which misses. Another 5 of its slowest cases hadn't ended. No rate was checked for a precursor of Mo, Ru or Hf, on a native oxide, or for any precursor on a layer. The W₂N(001) slab isn't in its lowest form. The values here count from the slab as it was prepared, unless they say otherwise. The Si₃N₄ slab isn't in its lowest form. The values here count from the slab as it was prepared, unless they say otherwise.", "definitions": "Energies are electronic ones, in eV, with no zero-point term. A binding energy, a top and a reaction energy count from the surface and the molecule apart, and are negative where they lie lower. A reaction's top is its highest saddle, or what stands in for one, and its products may lie higher still. Its barrier is that top above the whole molecule's bound state, as it's given. No barrier was searched between that state and the gas or a path's start, so the desorption barrier is taken as the binding's size. A reaction's values are those of the site where its path was followed, and its product may lie lower at another. A table of the fastest reaction's rates takes each method's own fastest at each temperature. A star marks what is bound to the surface, and ·H a molecule or ligand that has taken up a hydrogen.", "rates": {"about": "Rates are by transition-state theory, from each named method's energies on r²SCAN+rVV10's structures, with a value for each temperature. The spread is the range of the methods' logarithms. rev-vdW-DF2 and optB88-vdW are close kin, so their agreement shows little. Gases are ideal, with their translation, rigid rotation, symmetry number and spin. Calculated vibrations are r²SCAN+rVV10's harmonic ones, of the whole molecule and of the surface's light atoms that it engages. A small imaginary one counts as real, and any under 50 cm⁻¹ is raised to that. Estimated vibrations come from a rule of ours, which turns a gas's rigid motions into soft vibrations and is fitted to calculated ones, so their prefactors are only typical ones. On 919 calculated states, most of them outside that fit, it misses the free energy's thermal part by 12% on average (about 13-fold in a rate at 280 °C), and by far more with bulky ligands, so it's shifted to match a like calculated state where there is one. Every site is taken to cover 0.2 nm², to match the calculated one, to ignore its neighbours and to trap each molecule that strikes it while it's empty. Desorption follows from that by detailed balance. “At once” marks a constant over kT/h, about 10¹³ s⁻¹, where this theory fails and no spread is given. A reaction's rate is how fast an unreacted site is converted for good, if that were its only reaction. A product can fall back until its by-product leaves, or until a further step uses it up, which is assumed to take a second. Only the time that a site spends unreacted is counted, so a rate can exceed that step's. An H atom that splits off an arriving molecule on a metal is assumed not to return. The rate includes the wait for a molecule, so it can't exceed the collisions, and methods that all reach that limit may still differ on the barrier. Tunnelling, other conformers and a weakly bound molecule's free gliding are left out, so the spread isn't the whole error. These are single steps on an ideal face, and not rates of growth.", "celsius": [250, 400, 550], "pressures_Pa": {"precursor": 10, "co-reactant": 100}}, "surfaces": {"W₂N(001)": {"is": "bare tetragonal W₂N(001), of the β-Mo₂N type", "note": "This ordered crystal is a model of the cubic phase, whose N atoms are disordered.", "work_function_eV": {"r²SCAN+rVV10": 3.89}}, "Si₃N₄": {"is": "amorphous Si₃N₄ with 4.3 NH₂ and 4.3 NH per nm²", "note": "This is one patch of 1.2 nm² of one glass, whose sites differ from each other and from other patches'. Its top has tetrahedra that share an edge, which may be unusually reactive.", "slab's_band_edges_from_the_vacuum_eV": {"r²SCAN+rVV10": {"highest_filled": -4.53, "lowest_empty": -0.76}, "HSE06-D3(BJ)": {"highest_filled": -5.15, "lowest_empty": -0.75}}}}, "precursor_on_the_clean_surfaces": {"W₂N(001)": {"cell": "1.46 nm², 96 atoms before the gas, 3×3 k-points and 570 eV", "whole_molecule": {"held_by": "4 bonds between its F and the face's W", "shortest_distances_Å": {"its F to the face's W": 2.02}, "its_most_stretched_bond": "Mo–F, by 16%", "bader_charge_of_the_bound_molecule_e": -1.82, "binding_energy_eV": {"r²SCAN+rVV10": -5.78, "rev-vdW-DF2": -4.42, "optB88-vdW": -4.64, "spread": "1.36 eV (24%)"}, "vibrations": "calculated", "desorption": {"log10_prefactor_per_second_at_400_C": 16.9, "log10_rate_constant_per_second": {"r²SCAN+rVV10": [-37.7, -25.5, -17.8], "rev-vdW-DF2": [-24.6, -15.3, -9.5], "optB88-vdW": [-26.7, -17.0, -10.8], "spread": [13.1, 10.2, 8.3]}}}, "fastest_reaction_by_r²SCAN+rVV10_at_400_C": {"equation": "MoF₆ → MoF₅* + F*", "sort": "scission of its Mo–F bond", "lengths_at_its_top_Å": {"Mo–F, parting": 2.61}, "bader_charge_of_the_gas's_atoms_at_its_end_e": -2.28, "barrier_eV": {"r²SCAN+rVV10": 0.54, "rev-vdW-DF2": 0.29, "optB88-vdW": 0.38, "spread": "0.25 eV (46%)"}, "reaction_energy_eV": {"r²SCAN+rVV10": -8.13, "rev-vdW-DF2": -6.71, "optB88-vdW": -6.82, "spread": "1.42 eV (17%)"}, "vibrations": "calculated", "log10_prefactor_per_second_at_400_C": 12.0}}, "Si₃N₄": {"cell": "1.16 nm², 105 atoms before the gas, 1×1 k-points and 570 eV", "whole_molecule": {"held_by": "1 bond between its Mo and the face's N and 4 hydrogen bonds between its F and the face's H", "shortest_distances_Å": {"its Mo to the face's N": 2.32, "its F to the face's H": 2.12}, "bader_charge_of_the_bound_molecule_e": -0.38, "binding_energy_eV": {"r²SCAN+rVV10": -1.23, "rev-vdW-DF2": -0.95, "optB88-vdW": -1.14, "HSE06-D3(BJ)": -1.15, "spread": "0.28 eV (23%)"}, "vibrations": "calculated", "desorption": {"log10_prefactor_per_second_at_400_C": 17.3, "log10_rate_constant_per_second": {"r²SCAN+rVV10": [7.0, 9.3, 10.8], "rev-vdW-DF2": [9.7, 11.4, 12.5], "optB88-vdW": [7.9, 10.0, 11.3], "HSE06-D3(BJ)": [7.8, 9.9, 11.3], "spread": [2.7, 2.1, 1.7]}}}, "fastest_reaction_by_r²SCAN+rVV10_at_400_C": {"equation": "N–H* + MoF₆ → N–MoF₅* + HF", "doubts": ["Some of these results are doubtful; see the notes after them."], "sort": "exchange of its F with the face's N–H", "lengths_at_its_top_Å": {"N–H, parting": 1.43, "Mo–F, parting": 1.9, "Mo–N, forming": 2.2}, "barrier_eV": {"r²SCAN+rVV10": 0.59, "rev-vdW-DF2": 0.58, "optB88-vdW": 0.62, "HSE06-D3(BJ)": 0.6, "spread": "0.04 eV (7%)"}, "reaction_energy_with_the_by_product_in_the_gas_eV": {"r²SCAN+rVV10": -0.37, "rev-vdW-DF2": -0.33, "optB88-vdW": -0.47, "HSE06-D3(BJ)": -0.64, "spread": "0.31 eV (84%)"}, "desorption_barrier_of_the_by_product_eV": {"r²SCAN+rVV10": 0.44, "rev-vdW-DF2": 0.39, "optB88-vdW": 0.44, "HSE06-D3(BJ)": 0.35, "spread": "0.09 eV (20%)"}, "vibrations": "calculated", "log10_prefactor_per_second_at_400_C": 12.1, "notes_on_the_results": {"doubts": ["Another proposed path, which might be lower, came to nothing in DFT."]}}, "other_reactions": [{"equation": "MoF₆ → MoF₅* + F*, opening one of the face's Si–N bonds", "r²SCAN+rVV10": {"reaction_energy_eV": -1.85}, "notes_on_the_results": {"doubts": ["At 400 °C its product mostly falls back."]}}]}}, "co_reactant_on_the_clean_surface": {"W₂N(001)": {"cell": "1.46 nm², 96 atoms before the gas, 3×3 k-points and 510 eV", "doubts": ["Some of these results are doubtful; see the notes after them."], "whole_molecule": {"held_by": "2 bonds between its H and the face's W", "shortest_distances_Å": {"its H to the face's W": 1.84}, "its_most_stretched_bond": "H–H, by 24%", "bader_charge_of_the_bound_molecule_e": -0.23, "binding_energy_eV": {"r²SCAN+rVV10": -0.83, "rev-vdW-DF2": -0.66, "optB88-vdW": -0.62, "spread": "0.21 eV (25%)"}, "vibrations": "calculated", "desorption": {"log10_prefactor_per_second_at_400_C": 15.4, "log10_rate_constant_per_second": {"r²SCAN+rVV10": [8.1, 9.8, 10.8], "rev-vdW-DF2": [9.8, 11.1, 11.9], "optB88-vdW": [10.2, 11.4, 12.1], "spread": [2.1, 1.6, 1.3]}}}, "fastest_reaction_by_r²SCAN+rVV10_at_400_C": {"equation": "H₂ → H* + H*, on the face's metal atoms", "doubts": ["Some of these results are doubtful; see the notes after them."], "sort": "scission of its H–H bond on the face's metal atoms", "lengths_at_its_top_Å": {"H–H, parting": 1.19}, "bader_charge_of_the_gas's_atoms_at_its_end_e": -0.81, "barrier_eV": {"r²SCAN+rVV10": 0.03, "rev-vdW-DF2": 0.07, "optB88-vdW": 0.07, "spread": "0.04 eV"}, "top_eV": {"r²SCAN+rVV10": -0.8, "rev-vdW-DF2": -0.59, "optB88-vdW": -0.55, "spread": "0.25 eV (31%)"}, "reaction_energy_eV": {"r²SCAN+rVV10": -1.41, "rev-vdW-DF2": -1.1, "optB88-vdW": -1.13, "spread": "0.31 eV (22%)"}, "vibrations": "calculated", "notes_on_the_results": {"doubts": ["By r²SCAN+rVV10 at 400 °C its H could return within a second, so its rate holds only if that H is carried off.", "Its reaction energy is that of a lower form of the product, to which no way was calculated."]}}, "log10_rate_of_the_fastest_reaction_per_site_per_second": {"r²SCAN+rVV10": [6.2, 6.2, 6.1], "rev-vdW-DF2": [6.2, 6.2, 6.1], "optB88-vdW": [6.2, 6.1, 6.1], "spread": [0.0, 0.1, 0.0]}, "other_reactions": [{"equation": "H₂ → H* + H*, with one H going to the face's N", "doubts": ["Some of these results are doubtful; see the notes after them."], "r²SCAN+rVV10": {"top_eV": 0.46, "reaction_energy_eV": -0.42}, "notes_on_the_results": {"doubts": ["At 400 °C its product mostly falls back.", "Its reaction energy is that of a lower form of the product, to which no way was calculated."]}}], "notes_on_the_results": {"doubts": ["The bound molecule has a bond far longer than in the gas (H–H, by 24%), so it's only loosely called whole."]}}}, "co_reactant_on_what_the_precursor_leaves_at_250_C": {"Si₃N₄": {"the_fragment": "It's the product of N–H* + MoF₆ → N–MoF₅* + HF. The fragment is taken as given. By r²SCAN+rVV10 at 250 °C and 10 Pa it forms at 10^4.0 s⁻¹ for each site. That first reaction has doubts of its own. An atom that is called the face's may be the fragment's.", "cell": "1.16 nm², 110 atoms before the gas, 1×1 k-points and 570 eV", "whole_molecule": {"held_by": "no bond or hydrogen bond, going by distances", "shortest_distances_Å": {"its H to the face's Si": 3.14}, "bader_charge_of_the_bound_molecule_e": 0.0, "binding_energy_eV": {"r²SCAN+rVV10": -0.08, "rev-vdW-DF2": -0.09, "optB88-vdW": -0.11, "HSE06-D3(BJ)": -0.1, "spread": "0.03 eV"}, "vibrations": "calculated", "desorption": {"log10_prefactor_per_second_at_400_C": 12.4, "log10_rate_constant_per_second": {"r²SCAN+rVV10": [12.7, 12.6, 12.6], "rev-vdW-DF2": [12.6, 12.6, 12.5], "optB88-vdW": [12.4, 12.4, 12.4], "HSE06-D3(BJ)": [12.5, 12.5, 12.4], "spread": [0.3, 0.2, 0.2]}}}, "fastest_reaction_by_r²SCAN+rVV10_at_400_C": {"equation": "MoF₅* + H₂ → MoHF₄* + HF", "doubts": ["Some of these results are doubtful; see the notes after them."], "sort": "transfer of its hydrogen to the fragment's F", "lengths_at_its_top_Å": {"H–H, parting": 2.05, "Mo–F, parting": 3.18, "Mo–H, forming": 1.65}, "barrier_eV": {"r²SCAN+rVV10": 0.89, "rev-vdW-DF2": 0.95, "optB88-vdW": 1.01, "HSE06-D3(BJ)": 0.98, "spread": "0.12 eV (13%)"}, "top_eV": {"r²SCAN+rVV10": 0.81, "rev-vdW-DF2": 0.86, "optB88-vdW": 0.9, "HSE06-D3(BJ)": 0.88, "spread": "0.09 eV (11%)"}, "reaction_energy_with_the_by_product_in_the_gas_eV": {"r²SCAN+rVV10": 1.25, "rev-vdW-DF2": 1.23, "optB88-vdW": 1.31, "HSE06-D3(BJ)": 0.86, "spread": "0.45 eV (36%)"}, "the_same_with_the_product_settled_to_a_lower_form_which_the_rates_do_not_use_eV": {"r²SCAN+rVV10": 1.02, "rev-vdW-DF2": 0.99, "optB88-vdW": 1.09, "HSE06-D3(BJ)": 0.54, "spread": "0.55 eV (54%)"}, "desorption_barrier_of_the_by_product_eV": {"r²SCAN+rVV10": 0.64, "rev-vdW-DF2": 0.59, "optB88-vdW": 0.63, "HSE06-D3(BJ)": 0.6, "spread": "0.05 eV (8%)"}, "vibrations": "calculated", "log10_prefactor_per_second_at_400_C": 9.0, "notes_on_the_results": {"doubts": ["Its saddle is very loose, or another motion's."]}}, "log10_rate_of_the_fastest_reaction_per_site_per_second": {"r²SCAN+rVV10": [-6.8, -4.6, -3.3], "rev-vdW-DF2": [-7.2, -5.0, -3.6], "optB88-vdW": [-7.6, -5.2, -3.8], "HSE06-D3(BJ)": [-7.3, -5.1, -3.7], "spread": [0.8, 0.6, 0.5]}}}, "comparison": {"about": "These are calculated steps on ideal slabs, and no forecast of whether or where a film grows, even where the methods agree. A rule that we built on such steps called 22 of 50 published cases of selective deposition rightly (44%), where always saying “no selectivity” gets 25. What follows comes from the same states as the rates above. The precursor's uptake is how often an empty site gains it for at least a second. Where the bound molecule stays that long, every collision is assumed to count, less any that a calculated saddle before that state turns back. Otherwise it's the collisions times the chance of its likeliest reaction that leaves its central atom there. It has a range where a product can fall back or carry that atom off, or where the whole molecule, if it ignored its neighbours, would fill most sites but leaves within a second, as the further step that uses that state up takes a second or no time. Where r²SCAN+rVV10 has a by-product leave within that second, its calculated exit is the further step, and gives no range.", "log10_of_the_precursor's_uptake_on_W₂N(001)_over_that_on_Si₃N₄": {"r²SCAN+rVV10": [0.2, 1.0, 1.7], "rev-vdW-DF2": [2.2, 2.9, 3.3], "optB88-vdW": [0.5, 1.8, "1.4 to 2.4"], "spread": [2.0, 1.9, 1.9]}, "at_400_C": "By r²SCAN+rVV10, on W₂N(001) the precursor binds by 5.8 eV and stays, and is assumed to be taken up at every collision, which is an upper limit, as any barrier on its way in is left out. On Si₃N₄ the precursor is taken up by reacting (N–H* + MoF₆ → N–MoF₅* + HF), at about 10^3 s⁻¹. Its calculated uptake is at least tenfold faster on W₂N(001) by all 3 methods. It's over 1 s⁻¹ on both by all 3 methods."}, "run_times": {"about": "Measured hours of all the calculations that this pair draws on, most of which other records share. A card is a GPU.", "programs": ["dft", "dft", "PET-MAD-S 1.6.0", "dft-python", "simple-dftd3 1.7"], "r²SCAN+rVV10": {"core_hours": 1108.28}, "rev-vdW-DF2": {"core_hours": 48.13}, "optB88-vdW": {"core_hours": 49.02}, "HSE06-D3(BJ)": {"core_hours": 2.89, "card_hours": 0.09}, "searches, and other runs": {"core_hours": 301.68, "card_hours": 0.1}}}